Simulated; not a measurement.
{"formula": "K2CdZn2S4", "space_group": "C2/m", "property": "effective masses", "method": {"name": "r²SCAN without spin–orbit coupling or phonons, as the bare bands' conductivity masses, averaged over each edge's carriers at 300 K", "program": "The DFT code and BoltzTraP2 26.3.1", "known_error": "In our tests against HSE06 with spin–orbit coupling, r²SCAN's mean masses were 8% off for the electrons of 12 semiconductors and 13% off for the holes of nine, which were mostly too light."}, "notes": ["A carrier's mass is the harmonic mean over directions.", "The distance to the next band is the least at one k-point, among the states within 0.1 eV of the edge.", "The remaining notes are on the crystal's structure and ground state.", "The gap in r²SCAN is typically 20 to 30% too narrow, by our tests."], "values": {"electron_mass_mₑ": 0.29, "electron_masses_by_direction_mₑ": {"along b": 0.27, "at 4° from [10−1]": 0.28, "at 26° from the normal to the ab plane": 0.31}, "electron_density_of_states_mass_mₑ": 0.28, "effective_density_of_conduction_states_at_300_K_per_cm3": 3.7e+18, "conduction_bottom_at": "Γ", "distance_to_the_next_conduction_band_eV": 0.82, "hole_mass_mₑ": 1.0, "hole_masses_by_direction_mₑ": {"along b": 0.43, "along c": 1.7, "normal to the bc plane": 21}, "hole_density_of_states_mass_mₑ": 3.1, "effective_density_of_valence_states_at_300_K_per_cm3": 1.3e+20, "valence_top_at": "Γ", "distance_to_the_next_valence_band_eV": 0.55}, "structure": {"cell": {"a": 15.468, "b": 3.86, "c": 7.374, "beta": 109.19}, "sites": [["K", "4i", 0.1236, 0, 0.5332], ["Cd", "2a", 0, 0, 0], ["Zn", "4i", 0.3271, 0, 0.0131], ["S", "4i", 0.2144, 0, 0.1833], ["S", "4i", 0.474, 0, 0.2238]], "relaxed_in": "r²SCAN", "starting_structure": "a calculated one from the Alexandria database"}, "ground_state": {"method": "r²SCAN", "program": "dft", "energy_above_hull_meV_per_atom": 9, "magnetic_order": "none"}, "run_times": {"this_property": ["r²SCAN single point with band energies (9 atoms, 48 k-points, bands at 86 k-points): 32 s on 4 vCPUs (Intel Xeon).", "r²SCAN single point with band energies, 4 runs (9 atoms, 48 k-points): from 10 s to 29 s (both of those: bands at 320 k-points) on 16 vCPUs (Intel Xeon), summing to 65 s.", "BoltzTraP2, band interpolation and Boltzmann transport (9 atoms, 2 bands, 602 irreducible k-points): 7 s on 4 vCPUs (AMD EPYC).", "Together these used 20 vCPU-minutes."]}}